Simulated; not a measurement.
{"formula": "Rb3K3SnI8", "space_group": "R-3m", "property": "Mössbauer parameters", "of": {"nucleus": "119Sn"}, "method": {"name": "r²SCAN+rVV10", "program": "dft", "known_error": "In our tests its isomer shifts missed 27 measured ones by 0.12 mm/s on average, and its splittings were typically a quarter off, and too large for tin(II)."}, "notes": ["The parameters are for atoms at rest. Velocities are for the γ ray of 23.87 keV. The splitting has the sign of eQVzz, for the excited level's tabulated quadrupole moment Q of −132 mb (Stone, IAEA, INDC(NDS)-0833, 2021).", "The isomer shift is against CaSnO₃ or SnO₂, from the density at the nucleus by a straight line that is fitted to the measured shifts of 27 sites. How well it ranks similar crystals hasn't been tested.", "Spin–orbit coupling is left out, which can move the gradients at and beside Sn and I. In our tests it moved some heavy elements' by next to nothing, and Bi's in Bi₂Se₃ by over half.", "The remaining notes are on the crystal's structure and ground state.", "The gap of a halide in r²SCAN+rVV10 is typically 25 to 35% too narrow, by our tests.", "With spin–orbit coupling a gap in r²SCAN+rVV10 is usually too narrow, so it needn't be nearer the real one than the gap without."], "values": {"sites": {"Sn": {"isomer_shift_mm_per_s": 4.07, "quadrupole_splitting_mm_per_s": -0.02, "Vzz_1e21_V_per_m2": 0.2, "asymmetry": 0, "Vzz_axis": "along c"}}}, "structure": {"cell": {"a": 9.942, "c": 25.088}, "sites": [["Rb", "9d", 0.5, 0, 0.5], ["K", "9e", 0.5, 0, 0], ["Sn", "3a", 0, 0, 0], ["I", "6c", 0, 0, 0.2541], ["I", "18h", 0.1535, 0.8465, 0.0729]], "relaxed_in": "r²SCAN+rVV10", "starting_structure": "a calculated one from the Alexandria database"}, "ground_state": {"method": "r²SCAN+rVV10", "program": "dft", "energy_above_hull_meV_per_atom": 21, "magnetic_order": "none"}, "notes_on_the_results": {"notes": ["By Löwdin's projections, Sn's valence shell holds 1.96 s and 1.65 p electrons, of which the p orbital along the axis of Vzz holds 0.55 electrons, and the two across it 0.55 each on average. These counts move charge from anions to cations, so they compare only between sites with like neighbours, and to about 0.03 electron. In our tests an imbalance of under 0.2 electron followed the gradient poorly. In a few test crystals an s electron was worth about +3.6 mm/s of shift, and a p electron −0.4."]}, "run_times": {"this_property": ["r²SCAN+rVV10 single point with electric field gradients (15 atoms, 4×4×4 k-mesh): 71 s on 4 vCPUs (Intel Xeon).", "r²SCAN+rVV10 single point (15 atoms, 4×4×4 k-mesh): 87 s on 4 vCPUs (Intel Xeon).", "Together these used 11 vCPU-minutes."]}}